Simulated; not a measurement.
{"formula": "C10H14CdN4O4", "space_group": "P-1", "property": "dielectric response", "method": {"name": "r²SCAN perturbation theory for the field, and r²SCAN+rVV10 finite displacements for the vibrations, at 0 K", "program": "dft"}, "notes": ["Harmonic stretches of bonds to H lie several per cent above the real ones.", "Any group that turns in the real crystal, and would add to the static permittivity, is held here in one orientation.", "The indices and the reflectance, at normal incidence, hold well below the gap and above the vibrations, and the polarisability is by Clausius and Mossotti's relation. A single permittivity is a mean over directions, and the single index and the reflectance follow from the mean electronic permittivity. The principal indices are listed lowest first, and the birefringence is their spread.", "Tensors have x along a and y in the plane of a and b, and a Born tensor is that of the atom at its site's listed position, with a row for each direction of the field. An element's sites are numbered in the structure's order.", "The listed frequencies are harmonic, at Γ and transverse, with each degenerate set given once. Stability away from Γ wasn't calculated.", "The remaining notes are on the crystal's structure and ground state.", "The gap in r²SCAN+rVV10 is typically 20 to 30% too narrow, by our tests."], "values": {"static_permittivity": 4.13, "electronic_permittivity": 2.61, "ionic_permittivity": 1.53, "refractive_index": 1.61, "principal_refractive_indices": [1.488, 1.671, 1.677], "birefringence": 0.189, "reflectance_below_the_gap": 0.055, "electronic_polarisability_Å3_per_formula_unit": 25.6, "static_permittivity_tensor": [[4.57, 0.44, 0.08], [0.44, 4.43, 0.4], [0.08, 0.4, 3.4]], "electronic_permittivity_tensor": [[2.73, 0.15, -0.13], [0.15, 2.51, 0.25], [-0.13, 0.25, 2.57]], "born_charges_e": [{"site": "Cd", "mean": 2.48, "tensor": [[2.82, 0.12, -0.09], [0.23, 2.43, 0.17], [0.16, 0.14, 2.18]]}, {"site": "C1", "mean": -0.28, "tensor": [[-0.37, -0.06, 0], [-0.09, -0.24, 0.11], [0, 0.12, -0.24]]}, {"site": "C2", "mean": 0.16, "tensor": [[0.1, 0.32, 0.01], [0.09, 0.3, 0.28], [-0.11, 0.14, 0.07]]}, {"site": "C3", "mean": 0.09, "tensor": [[0.05, -0.2, -0.34], [-0.08, -0.04, 0.03], [-0.2, 0.2, 0.26]]}, {"site": "C4", "mean": -0.19, "tensor": [[-0.1, 0.01, 0.22], [0, 0.01, -0.18], [0.14, -0.1, -0.49]]}, {"site": "C5", "mean": 1.71, "tensor": [[2.61, 0.66, 0.49], [0.48, 0.69, 0.74], [0.04, 0.72, 1.83]]}, {"site": "O1", "mean": -1.44, "tensor": [[-2.46, -0.38, 0.27], [-0.38, -0.8, -0.06], [0.14, -0.08, -1.05]]}, {"site": "O2", "mean": -1.57, "tensor": [[-1.71, -0.23, -0.74], [-0.09, -1.24, -0.59], [-0.25, -0.59, -1.75]]}, {"site": "N1", "mean": -0.55, "tensor": [[-0.22, -0.16, -0.23], [-0.16, -0.95, -0.39], [-0.25, -0.38, -0.48]]}, {"site": "N2", "mean": -0.51, "tensor": [[-0.51, 0.4, 0.52], [0.49, -0.21, -0.29], [0.59, -0.28, -0.81]]}, {"site": "H1", "mean": 0.13, "tensor": [[0.17, -0.01, 0.05], [-0.02, 0.1, -0.13], [0.05, -0.17, 0.13]]}, {"site": "H2", "mean": 0.14, "tensor": [[0.09, -0.08, 0.08], [-0.03, 0.16, 0], [0.08, 0.02, 0.16]]}, {"site": "H3", "mean": 0.07, "tensor": [[0.03, 0, 0.03], [0, 0.11, -0.02], [0.09, -0.04, 0.09]]}, {"site": "H4", "mean": 0.22, "tensor": [[0.23, 0.04, 0.04], [0.05, 0.28, -0.07], [0.03, -0.06, 0.16]]}, {"site": "H5", "mean": 0.71, "tensor": [[0.57, -0.38, -0.38], [-0.41, 0.65, 0.39], [-0.46, 0.44, 0.91]]}, {"site": "H6", "mean": 0.02, "tensor": [[0.06, -0.06, 0.02], [-0.07, -0.09, -0.02], [0.06, -0.13, 0.1]]}, {"site": "H7", "mean": 0.05, "tensor": [[0.06, 0.08, -0.01], [0.1, 0.06, 0.1], [-0.03, 0.15, 0.01]]}], "infrared_active_frequencies_cm-1": [65, 82, 103, 117, 126, 144, 162, 172, 176, 196, 215, 225, 240, 496, 618, 634, 658, 666, 782, 875, 900, 919, 930, 939, 969, 1040, 1059, 1063, 1084, 1167, 1190, 1300, 1363, 1388, 1399, 1435, 1455, 1470, 1518, 1564, 1589, 3029, 3040, 3098, 3143, 3217, 3245, 3269], "permittivity_that_each_adds": [0.03, 0.18, 0.05, 0.11, 0.38, 0.12, 0.03, 0.06, 0.07, 0.03, 0.02, 0.06, 0.14, 0.0, 0.0, 0.01, 0.02, 0.0, 0.03, 0.01, 0.01, 0.0, 0.0, 0.01, 0.01, 0.0, 0.0, 0.0, 0.01, 0.0, 0.0, 0.0, 0.0, 0.01, 0.02, 0.0, 0.0, 0.0, 0.0, 0.05, 0.0, 0.0, 0.02, 0.0, 0.0, 0.0, 0.0, 0.0], "other_optical_frequencies_cm-1": [59, 85, 110, 118, 129, 138, 153, 165, 178, 184, 211, 224, 250, 494, 618, 637, 658, 669, 778, 872, 899, 928, 930, 943, 963, 1041, 1055, 1066, 1081, 1174, 1193, 1301, 1361, 1385, 1404, 1435, 1463, 1475, 1520, 1548, 1588, 3028, 3034, 3101, 3145, 3217, 3245, 3268], "highest_polar_longitudinal_frequency_cm-1": 3269}, "structure": {"cell": {"a": 5.13, "b": 7.584, "c": 8.948, "alpha": 67.68, "beta": 89.49, "gamma": 73.84}, "sites": [["Cd", "1a", 0, 0, 0], ["C", "2i", -0.0058, 0.6474, 0.6953], ["C", "2i", 0.0896, 0.7784, 0.7394], ["C", "2i", 0.2041, 0.3964, 0.2026], ["C", "2i", 0.4417, 0.7821, 0.3828], ["C", "2i", 0.4262, 0.1933, 0.7724], ["O", "2i", 0.1981, 0.1615, 0.7783], ["O", "2i", 0.4507, 0.7899, 0.1129], ["N", "2i", 0.041, 0.1883, 0.1397], ["N", "2i", 0.2195, 0.2948, 0.1069], ["H", "2i", 0.058, 0.5924, 0.6022], ["H", "2i", 0.2404, 0.8531, 0.6898], ["H", "2i", 0.2346, 0.7749, 0.3703], ["H", "2i", 0.328, 0.4944, 0.19], ["H", "2i", 0.3488, 0.2807, 0.0192], ["H", "2i", 0.4406, 0.9055, 0.4175], ["H", "2i", 0.4333, 0.354, 0.5199]], "relaxed_in": "r²SCAN+rVV10", "starting_structure": "a measured one from the Crystallography Open Database"}, "ground_state": {"method": "r²SCAN+rVV10", "program": "dft", "energy_above_hull_meV_per_atom": 172, "magnetic_order": "none"}, "notes_on_the_results": {"notes": ["Of the 1.53 that the ions add to the mean permittivity, 0.38 comes from the vibration at 126 cm⁻¹ (kinetic energy 54% O, 21% C and 15% Cd), 0.18 from that at 82 cm⁻¹ (40% C, 35% Cd and 12% O) and 0.14 from that at 240 cm⁻¹ (52% O and 27% C). The polar vibrations' mean frequency, weighted by what each adds and taken over inverse squares, is 137 cm⁻¹. That leaves out those under 82 cm⁻¹, which together add only 0.03.", "The lowest optical vibration's kinetic energy is 53% C, 27% O and 12% N, and the highest one's 91% H.", "The structure's symmetry forbids piezoelectricity.", "The remaining notes are on the crystal's structure and ground state.", "Its volume ends 8% smaller than in the measured structure from which it began. The calculation leaves out thermal and zero-point expansion."], "on_the_method": {"known_error": "In our tests against measurements, in r²SCAN, electronic permittivities of main-group and closed-shell compounds were typically 4% too high (65 crystals), and static ones under 20 were 4% off (85, mostly measured at room temperature), but no tested crystal was molecular or hydrogen-bonded."}}, "run_times": {"this_property": ["r²SCAN+rVV10 finite-difference Γ-point phonons with their ground state (33 atoms, 36 k-points): 14 min on 16 vCPUs (Intel Xeon).", "r²SCAN DFPT permittivity and Born charges with their ground state (33 atoms, 36 k-points, further k-points of its own for the field's response): 13 s on 16 vCPUs (Intel Xeon).", "Together these used 3.8 vCPU-hours."]}}